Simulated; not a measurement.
{"formula": "Sc8GeSe4S3", "space_group": "R-3m", "property": "relaxed structure and formation energy", "method": {"name": "r²SCAN", "program": "dft", "known_error": "On compounds other than oxides and halides in our tests, it missed measured formation enthalpies by 0.06 eV per atom and volumes by 1.6% on average. Its competing phases and elements may have used any of our builds. Put on one zero, their energies agreed within 0.13 meV per atom in nine of ten, but about one magnetic run in fifty ended in another state."}, "notes": ["A learned potential took the relaxation's first steps, and DFT finished it. No distortion of lower symmetry was looked for, except any that an order of spins or orbitals brings, so the crystal may be unstable against one.", "The hull is built from a list of measured and predicted phases of these elements, in the same method. Most of those were relaxed by a learned potential and then loosely by DFT, which in a few left the potential's cell as it was.", "In our tests the cohesive energies of 22 transition metals missed by 0.4 eV per atom on average, and a compound carries its elements' errors in proportion.", "The states at the Fermi level are averaged over about 0.1 eV.", "A label such as Sc1 counts that element's sites, in the structure's order.", "The formation energy is relative to hcp Sc (ferromagnetic in r²SCAN, unlike the real metal; the moments lower that metal by about 40 meV per Sc atom), diamond Ge, trigonal Se and orthorhombic S₈.", "Our list of phases has no other structure of this formula, so none was compared."], "values": {"formation_energy_eV_per_atom": -1.851, "energy_above_hull_meV_per_atom": 26, "cohesive_energy_eV_per_atom": 5.29, "band_gap_eV": 0.0, "states_at_fermi_level_per_eV_per_atom": 0.45, "unenhanced_sommerfeld_coefficient_mJ_per_K2_per_mol_of_atoms": 1.07, "density_g_per_cm3": 4.5, "volume_Å3_per_atom": 19.46, "magnetic_order": "none", "dimensions_of_bonding": 3, "is_polar": false, "nearest_neighbours_Å": {"Sc–S": 2.59, "Sc–Ge": 2.62, "Sc–Se": 2.76}, "neighbours": {"Sc1": "3 S at 2.59 Å, 3 Se at 2.79 Å and 3 Sc at 3.57 Å [ScS₃Se₃ octahedron, angles 85 to 94°]", "Sc2": "2 S at 2.61 Å, 1 Ge at 2.62 Å, 3 Se (1 at 2.76 and 2 at 2.77 Å) and 3 Sc (1 at 3.57 and 2 at 3.61 Å)", "Ge": "6 Sc at 2.62 Å [octahedron, angles 87 to 93°]", "Se1": "6 Sc at 2.76 Å", "Se2": "6 Sc (4 at 2.77 and 2 at 2.79 Å)", "S": "6 Sc (2 at 2.59 and 4 at 2.61 Å)"}, "lowest_mixture_of_other_formulas": [{"formula": "Sc2SeS", "space_group": "P6_3/mmc", "share_of_atoms": 0.6, "formation_energy_eV_per_atom": -2.017, "structure_is_by_analogy": true}, {"formula": "Sc3GeSe2", "space_group": "Immm", "share_of_atoms": 0.3, "formation_energy_eV_per_atom": -1.603, "structure_is_from": "OQMD"}, {"formula": "Sc4GeS3", "space_group": "I4/mmm", "share_of_atoms": 0.1, "formation_energy_eV_per_atom": -1.856, "structure_is_from": "Alexandria"}], "energy_above_that_mixture_meV_per_atom": 26}, "structure": {"cell": {"a": 7.573, "c": 18.804}, "sites": [["Sc", "6c", 0, 0, 0.2592], ["Sc", "18h", 0.166, 0.834, 0.5905], ["Ge", "3a", 0, 0, 0], ["Se", "3b", 0, 0, 0.5], ["Se", "9d", 0.5, 0, 0.5], ["S", "9e", 0.5, 0, 0]], "relaxed_in": "r²SCAN", "before_relaxation": {"source": "a calculated one from the Alexandria database", "space_group": "R-3m", "cell": {"a": 7.585, "c": 18.896}, "sites": [["Sc", "6c", 0, 0, 0.2601], ["Sc", "18h", 0.1652, 0.8348, 0.5908], ["Ge", "3a", 0, 0, 0], ["Se", "3b", 0, 0, 0.5], ["Se", "9d", 0.5, 0, 0.5], ["S", "9e", 0.5, 0, 0]]}}, "notes_on_the_results": {"notes": ["Through its 3 Se and 3 S, Sc1 shares edges with 12 Sc, and corners with 6 Sc (Sc–S/Se–Sc 180°). Through its 3 Se and 2 S, Sc2 shares edges with 8 Sc, and corners with 9 Sc (Sc–S/Se–Sc 87 to 180°). That count leaves out Ge.", "No lower state came from starting with parallel spins."]}, "run_times": {"relaxation_and_ground_state": ["The learned potential PET-MAD, first guess at the structure, which DFT may not use (16 atoms): 15 s on 4 vCPUs (AMD EPYC).", "r²SCAN single point, 2 runs (16 atoms): 14 s (3×3×3 k-mesh, spin-polarised) and 14 s (5×5×5 k-mesh, light settings) on 4 vCPUs (AMD EPYC).", "r²SCAN single point, 3 runs (16 atoms): from 9 s (5×5×5 k-mesh, spin-polarised, light settings) to 17 s (9×9×9 k-mesh) on 16 vCPUs (AMD EPYC), summing to 35 s.", "r²SCAN relaxation (16 atoms, 5×5×5 k-mesh, 4 steps): 11 s on 16 vCPUs (AMD EPYC).", "r²SCAN single point with band energies (16 atoms, 196 k-points, bands at 101 k-points): 24 s on 16 vCPUs (AMD EPYC).", "Together these used 22 vCPU-minutes."]}}